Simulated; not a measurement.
{"formula": "Ba7IrAu3", "space_group": "Cm", "property": "relaxed structure and formation energy", "method": {"name": "r²SCAN", "program": "our DFT code", "known_error": "On alloys and other crystals with few anions or none in our tests, it missed measured formation enthalpies by 0.05 eV per atom and volumes by 1.5% on average. Its competing phases and elements may have used any of our builds. Put on one zero, their energies agreed within 0.13 meV per atom in nine of ten, but about one magnetic run in fifty ended in another state."}, "notes": ["A learned potential took the relaxation's first steps, and DFT finished it. No distortion of lower symmetry was looked for, except any that an order of spins or orbitals brings, so the crystal may be unstable against one.", "The values with spin–orbit coupling rest on a further run, with no atom moved. All the others leave it out. In our tests on six compounds, our DFT code and VASP differed by 0.01 eV per atom on average in the coupling's effect on the formation energy.", "The hull is built from a list of measured and predicted phases of these elements, in the same method. Most of those were relaxed by a learned potential and then loosely by DFT, which in a few left the potential's cell as it was.", "In our tests the cohesive energies of 22 transition metals missed by 0.4 eV per atom on average, and a compound carries its elements' errors in proportion.", "The states at the Fermi level are averaged over about 0.1 eV.", "A label such as Ba1 counts that element's sites, in the structure's order.", "The formation energy is relative to bcc Ba, fcc Ir and fcc Au.", "Our list of phases has no other structure of this formula, so none was compared."], "structure": {"cell": {"a": 9.983, "b": 12.161, "c": 7.985, "beta": 114.37}, "sites": [["Ba", "2a", 0, 0, 0], ["Ba", "2a", 0.1776, 0, 0.6074], ["Ba", "2a", 0.5014, 0, 0.1453], ["Ba", "4b", 0.0863, 0.3416, 0.6613], ["Ba", "4b", 0.2615, 0.2504, 0.2293], ["Ir", "2a", 0.3277, 0, 0.3622], ["Au", "2a", 0.814, 0, 0.5196], ["Au", "4b", 0.4071, 0.2285, 0.9186]], "relaxed_in": "r²SCAN", "before_relaxation": {"source": "a calculated one from the Alexandria database", "space_group": "Cm", "cell": {"a": 10.046, "b": 12.372, "c": 8.019, "beta": 113.82}, "sites": [["Ba", "2a", 0, 0, 0], ["Ba", "2a", 0.1792, 0, 0.6037], ["Ba", "2a", 0.5045, 0, 0.1292], ["Ba", "4b", 0.0907, 0.3429, 0.6514], ["Ba", "4b", 0.2642, 0.2488, 0.222], ["Ir", "2a", 0.3288, 0, 0.3522], ["Au", "2a", 0.8152, 0, 0.5056], ["Au", "4b", 0.4121, 0.2308, 0.9106]]}}, "values": {"formation_energy_eV_per_atom": -0.476, "energy_above_hull_meV_per_atom": 59, "cohesive_energy_eV_per_atom": 3.35, "band_gap_eV": 0.0, "states_at_fermi_level_per_eV_per_atom": 0.6, "unenhanced_sommerfeld_coefficient_mJ_per_K2_per_mol_of_atoms": 1.4, "density_g_per_cm3": 6.56, "volume_Å3_per_atom": 40.14, "magnetic_order": "none", "formation_energy_with_spin_orbit_eV_per_atom": -0.461, "band_gap_with_spin_orbit_eV": 0.0, "states_at_fermi_level_with_spin_orbit_per_eV_per_atom": 0.56, "dimensions_of_bonding": 3, "is_polar": true, "nearest_neighbours_Å": {"Ba–Ir": 2.91, "Ba–Au": 3.24}, "neighbours": {"Ba1 and Ba5": "1 Ir at 3.20 to 3.36 Å, 3 Au at 3.36 to 3.72 Å and 3 Ba at 3.80 to 4.19 Å", "Ba2": "1 Ir at 2.92 Å, 3 Au (1 at 3.40 and 2 at 3.80 Å) and 7 Ba at 4.18 to 4.42 Å", "Ba3": "1 Ir at 2.91 Å, 3 Au (2 at 3.24 and 1 at 3.31 Å) and 2 Ba at 3.87 Å", "Ba4": "3 Au (1 at 3.31, 1 at 3.34 and 1 at 3.50 Å), 1 Ir at 3.32 Å and 2 Ba at 3.80 and 3.85 Å", "Ir": "7 Ba at 2.91 to 3.36 Å [pentagonal bipyramid]", "Au1": "7 Ba at 3.31 to 3.72 Å", "Au2": "7 Ba at 3.24 to 3.80 Å"}, "lowest_mixture_of_other_formulas": [{"formula": "Ba8IrAu3", "space_group": "C222", "share_of_atoms": 0.812, "formation_energy_eV_per_atom": -0.504, "structure_is_from": "Alexandria"}, {"formula": "BaAu", "space_group": "Pnma", "share_of_atoms": 0.14, "formation_energy_eV_per_atom": -0.789, "structure_is_from": "the Materials Project"}, {"formula": "Ba12Ir11", "space_group": "C2/m", "share_of_atoms": 0.049, "formation_energy_eV_per_atom": -0.313, "structure_is_from": "our own calculations"}], "energy_above_that_mixture_meV_per_atom": 59}, "notes_on_the_results": {"notes": ["No lower state came from starting with parallel spins."]}, "run_times": {"relaxation_and_ground_state": ["The learned potential PET-MAD, first guess at the structure, which DFT may not use (11 atoms): 11 s on 4 vCPUs (Intel Xeon).", "Our DFT code, r²SCAN single point, 2 runs (11 atoms): 26 s (80 k-points, light settings) and 2.1 min (3×3×3 k-mesh, spin-polarised) on 4 vCPUs (AMD EPYC).", "Our DFT code, r²SCAN single point, 2 runs (11 atoms, 80 k-points, spin-polarised, light settings): 19 to 24 s each on 16 vCPUs (AMD EPYC).", "Our DFT code, r²SCAN relaxation, 2 runs (11 atoms): 27 s (245 k-points, 2 steps) and 33 s (100 k-points, 6 steps) on 16 vCPUs (AMD EPYC).", "Our DFT code, r²SCAN single point with band energies (11 atoms, 96 k-points, bands at 171 k-points): 43 s on 16 vCPUs (AMD EPYC).", "Our DFT code, r²SCAN single point with density of states (11 atoms, 45 k-points, 360-point k-mesh for the density of states): 20 s on 16 vCPUs (AMD EPYC).", "Our DFT code, r²SCAN+SOC single point with density of states (11 atoms, 45 k-points, 360-point k-mesh for the density of states): 2.0 min on 16 vCPUs (AMD EPYC).", "Together these used 87 vCPU-minutes."]}}